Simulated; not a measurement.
{"defect": "N in place of Si", "place": "3.1 Å into the Si₀.₇₅Ge₀.₂₅ from interface 1, the (001) interface of Si₀.₇₅Ge₀.₂₅ under Si", "stack": "Si₀.₇₅Ge₀.₂₅ on Si(001)", "series": ["N on the Si site of Si₀.₇₅Ge₀.₂₅ in a stack of Si₀.₇₅Ge₀.₂₅ on Si(001), by its depth at interface 1, the (001) interface of Si₀.₇₅Ge₀.₂₅ under Si"], "model": "The clean cell has 240 atoms and is 12.2 × 12.2 Å in the plane. It repeats 17 Å of Si₀.₇₅Ge₀.₂₅ and 16 Å of Si, with no vacuum. The cell is a coherent (001) superlattice of 17 Å of Si₀.₇₅Ge₀.₂₅ and 16 Å of Si, with Si's r²SCAN lattice constant in the plane (a = 5.444 Å). The Si₀.₇₅Ge₀.₂₅ is compressed by 0.9%. The alloy is quasi-random, with nearly its mean composition in each plane, and its band edges are those of a small cell that was chosen to match larger random ones'. It was built from the ideal lattices, and r²SCAN relaxed its atoms and, with the alloy ordered, its period.", "method": "Plane-wave PAW DFT in our DFT code, with waves that fade out about a cutoff of 510 eV and end at 561, the one k-point (¼, ¼, ¼) and 0.01 eV of Gaussian smearing. The meta-GGA r²SCAN and the screened hybrid HSE06 each relaxed all the atoms, at a fixed lattice. The learned potential PET-MAD, which knows no charge, relaxed 46 starts near this site and proposed 12 forms. Rough neutral single points, and then the relaxed states' orbitals, suggested which charges could be stable with the Fermi level between about -0.2 and 1.1 eV on HSE06's scale below. No charge past ±4 was tried, nor past ±2 in a cell that differs from the clean one only by an O atom or an added H. r²SCAN relaxed the likeliest forms, and some that were built by rule, with the charge +1, 0 or −1. In each charge that it held, it also relaxed any new form among the lowest two that another learned potential found from those forms and 32 or more distortions. That search had two rounds, whose starts and forms are counted together, repeats included. The second had more and other distortions, and handed up to twice as many forms to r²SCAN. HSE06 relaxed the lowest of them and further starts, with the charge +1, 0 or −1. Each charge's lowest state was then solved again, in every functional, with a free spin and a search for lower electronic states. A charge counts only if it stays at the defect. Its periodic images are removed by this study's own solution of Komsa and Pasquarello's model, with a Gaussian charge and a fitted dipole between layers of calculated permittivity, lined up at the far atoms. As a check, HSE06 relaxed each state again in a cell of twice the area, without that search. A layer's band edges are calculated apart, in the same functional on a k-mesh, and lined up by the potential at its inner atoms. They are the bulk material's, and lack a thin layer's confinement, though a monolayer's are those of the lone sheet. A crystal's have r²SCAN's shift from spin–orbit coupling, which nothing else has, and a glass's lie in the tails of its bands. No energy has vibrations or temperature.", "known_errors": "Against 10 measured levels of dangling bonds at Si and SiC under SiO₂, HSE06 was 0.58 eV off on average (28% of the gap). That failed our check, as it did no better between like cases than predicting no change. On Si its +1/0 levels were on average 0.31 eV too low (28%), and its 0/−1 levels 0.13 eV too high (12%). On SiC those of a C adatom over a second-layer C, which may not be the measured centre, were 2.01 eV too high (62%). Against 46 measured levels of main-group defects in bulk crystals, placed in the middle of such stacks' channels, HSE06 gave a value for 43, and was 0.13 eV off on average (7% of the gap). That missed our marks, but beat predicting no change between like cases. Against 24 measured levels of transition metals placed likewise, HSE06 was 0.18 eV off on average (13% of the gap). That passed our check. Against 7 measured valence offsets of heterojunctions, HSE06 was 0.12 eV off on average (23% of their size). That missed our marks, but beat predicting no change between like cases. HSE06's isotropic hyperfine couplings were a median of 22% from 9 measured ones. That missed our marks, but beat predicting no change between like cases. This stack's HSE06 barrier for holes from Si₀.₇₅Ge₀.₂₅ into Si, as a mean over its interfaces, is 0.04 eV (21%) over the median of 4 laboratories' measurements. A 4×4 k-mesh moved r²SCAN's formation energies of seven defects by up to 0.03 eV (about 1%) in a stack on Si that is 12 Å wide, and a Si vacancy's by 0.18 eV (about 5%) in one of 11 Å. The search for forms had one round unless the method says two, and it can miss a lower one, above all in a glass. After one round, a harder search put some charge over 0.1 eV lower in r²SCAN in 18 of 70 random defects, by 0.55 eV on average (19% of those formation energies) and up to 1.3. After two, a third round did so in 8 of 50 others, by 0.47 eV on average (23% of those formation energies) and up to 1.0. A state with fewer than two unpaired electrons had our DFT code's light search for lower electronic states, and its standard one lowered none of 180 such states. In 139 defects, VASP's r²SCAN levels on the same structures differed by 0.02 eV on average (0.8% of the first layer's HSE06 gap).", "conventions": "Edges, levels and orbitals count from each functional's own valence edge of Si₀.₇₅Ge₀.₂₅, where that layer comes nearest to the defect. A formation energy has the Fermi level there, and exchanges atoms with N₂ molecules and Si. A solid element has its r²SCAN structure, a dense k-mesh, and no spin unless it's Cr, Mn, Fe, Co or Ni. Atoms keep their numbers in the clean stack. The near atoms' places count from the defect's centre, with z across the layers. Each is at its periodic image nearest that, so a bond may cross the cell's edge. An IAO charge is an atom's charge in our DFT code's intrinsic atomic orbitals. A distortion includes any shift of whole layers against each other, which so small a cell can exaggerate.", "the_site_in_the_clean_stack_in_HSE06": {"atoms": [{"atom": "Si97", "bonds_angstrom": ["Si 2.344", "Si 2.358", "Si 2.360", "Si 2.363"], "bond_angles_degrees": [107.9, 108.8, 109.1, 109.3, 110.5, 111.2], "iao_charge": 0.0}]}, "band_edges_eV": {"HSE06": {"Si₀.₇₅Ge₀.₂₅": {"valence": 0.0, "conduction": 0.91}, "Si": {"valence": -0.26, "conduction": 0.87}}, "HISS": {"Si₀.₇₅Ge₀.₂₅": {"valence": 0.0, "conduction": 1.17}, "Si": {"valence": -0.28, "conduction": 1.12}}, "TASK": {"Si₀.₇₅Ge₀.₂₅": {"valence": 0.0, "conduction": 0.83}, "Si": {"valence": -0.25, "conduction": 0.76}}, "r²SCAN": {"Si₀.₇₅Ge₀.₂₅": {"valence": 0.0, "conduction": 0.57}, "Si": {"valence": -0.24, "conduction": 0.52}}, "G₀W₀ from HSE06, in the bulk crystal, on HSE06's scale, with no like correction to the defect's levels": {"known_error": "G₀W₀'s edges aren't shown to be better than the hybrids'. It has no vertex terms or vibrations, its gap of Si is 1.41 eV, or 26% over the 1.12 measured at room temperature, and a start from r²SCAN made seven crystals' gaps 6 to 15% narrower.", "Si₀.₇₅Ge₀.₂₅": {"valence": -0.55, "conduction": 0.62}, "Si": {"valence": -0.81, "conduction": 0.6}}}, "lowest held charges as the Fermi level rises through the gap of Si₀.₇₅Ge₀.₂₅": {"HSE06": ["+1", "0", "−1"], "HISS": ["+1", "0", "−1"], "TASK": ["0", "−1"], "r²SCAN": ["0", "−1"]}, "charge_transition_levels": [{"charges": "+1/0", "eV": {"HSE06": 0.1, "HISS": 0.12, "TASK": -0.17, "r²SCAN": -0.16}, "against Si₀.₇₅Ge₀.₂₅": {"in the gap": ["HSE06", "HISS"], "under the valence edge": ["TASK", "r²SCAN"]}, "in_HSE06": {"both_charges_can_be_the_lowest": true, "mass_weighted_distortion_angstrom_root_u": 5.6, "note": "The two charges differ in their bonds, so the distortion and any relaxation energy include that rebonding, which may have a barrier.", "from the edges of Si₀.₇₅Ge₀.₂₅, eV": {"over_valence": 0.1, "under_conduction": 0.81}, "from the edges of Si, eV": {"over_valence": 0.36, "under_conduction": 0.76}, "at the fixed atoms of charge +1": {"vertical_level_eV": 0.52, "relaxation_energy_eV": 0.41}, "eV in a cell of twice the area": 0.1}}, {"charges": "0/−1", "eV": {"HSE06": 0.59, "HISS": 0.89, "TASK": 0.51, "r²SCAN": 0.38}, "against Si₀.₇₅Ge₀.₂₅": {"in the gap": ["HSE06", "HISS", "TASK", "r²SCAN"]}, "in_HSE06": {"both_charges_can_be_the_lowest": true, "mass_weighted_distortion_angstrom_root_u": 2.3, "from the edges of Si₀.₇₅Ge₀.₂₅, eV": {"over_valence": 0.59, "under_conduction": 0.32}, "from the edges of Si, eV": {"over_valence": 0.85, "under_conduction": 0.28}, "at the fixed atoms of charge 0": {"vertical_level_eV": 0.79, "relaxation_energy_eV": 0.2}, "at the fixed atoms of charge −1": {"vertical_level_eV": 0.29, "relaxation_energy_eV": 0.3}, "eV in a cell of twice the area": 0.6}}], "U = E(q+1) + E(q−1) − 2E(q), in eV, by q": {"0": {"HSE06": 0.49, "HISS": 0.77, "TASK": 0.67, "r²SCAN": 0.54}}, "charge_states": [{"charge": "+1", "formation_energy_eV": {"HSE06": 1.47, "HISS": 1.59, "r²SCAN": 1.46}, "in_HSE06": {"net_spin_moment_mu_B": 0, "atoms": [{"atom": "N241", "bonds_angstrom": {"Si82": 1.99, "Si107": 2.013, "Si102": 2.014, "Si87": 2.024}, "bond_angles_degrees": [108.0, 108.8, 109.2, 109.4, 110.4, 110.9], "iao_charge": -0.79}], "new_bonds_angstrom": {"Si82–N241": 1.99, "Si87–N241": 2.02, "Si102–N241": 2.01, "Si107–N241": 2.01}, "largest_move_of_a_host_atom_angstrom": {"within 5 Å": 0.35, "beyond": 0.09}, "localised_orbitals": [{"eV": 0.51, "spin": "both", "filling": 0.0, "share_on_the_near_atoms": 0.61, "largest_shares": {"Si87": 0.09, "Si102": 0.08, "N241": 0.08, "Si107": 0.08}}], "included_correction_for_periodic_images_eV": 0.06, "near_atoms_angstrom": {"N241": [0.15, -0.45, -0.37], "Si107": [1.7, 0.1, 0.79], "Si102": [-1.41, -0.96, 0.79], "Si82": [-0.36, 1.09, -1.53], "Si87": [0.66, -2.0, -1.57], "Si112": [-2.21, 0.76, 2.29], "Ge93": [-1.05, 3.08, -0.32], "Si118": [1.31, 1.95, 2.28], "Si117": [-1.01, -2.78, 2.3], "Si114": [2.5, -1.61, 2.29], "Si95": [3.64, 0.81, -0.43], "Si92": [-3.38, -1.64, -0.41], "Ge72": [-2.22, 0.69, -3.04], "Ge78": [1.35, 1.91, -3.07], "Si122": [-0.46, 1.41, 3.72], "Si103": [0.78, 3.85, 1.02], "Si110": [-2.96, 2.58, 1.02]}}, "change of HSE06's formation energy in a cell of twice the area, eV": 0.01, "higher_forms_without_the_electronic_search": {"HSE06": [{"eV_higher": 0.18, "net_spin_moment_mu_B": 0, "new_bonds_angstrom": {"Si82–N241": 1.84, "Si102–N241": 1.85, "Si107–N241": 1.85}}], "r²SCAN": [{"eV_higher": 0.1, "net_spin_moment_mu_B": 0, "new_bonds_angstrom": {"Si82–N241": 1.85, "Si102–N241": 1.86, "Si107–N241": 1.86}}, {"eV_higher": 0.15, "net_spin_moment_mu_B": 0, "new_bonds_angstrom": {"Si82–N241": 1.85, "Si87–N241": 1.86, "Si102–N241": 1.86}}, {"eV_higher": 0.53, "net_spin_moment_mu_B": 0, "new_bonds_angstrom": {"Si82–Si87": 2.45, "Si82–N241": 1.8, "Si102–N241": 1.81, "Si107–N241": 1.81}, "broken_bonds_angstrom": {"Si82–Ge93": 3.58}}, {"eV_higher": 0.68, "net_spin_moment_mu_B": 0, "new_bonds_angstrom": {"Si82–Si102": 2.45, "Si82–N241": 1.79, "Si87–N241": 1.81, "Si107–N241": 1.82}, "broken_bonds_angstrom": {"Ge78–Si82": 3.64}}]}}, {"charge": "0", "formation_energy_eV": {"HSE06": 1.57, "HISS": 1.71, "r²SCAN": 1.3}, "in_HSE06": {"net_spin_moment_mu_B": 1, "atoms": [{"atom": "N241", "bonds_angstrom": {"Si82": 1.828, "Si107": 1.832, "Si102": 1.833}, "bond_angles_degrees": [117.6, 117.7, 119.7], "iao_charge": -0.96}, {"atom": "Si87", "bonds_angstrom": {"Si74": 2.313, "Si77": 2.321, "Si94": 2.324}, "bond_angles_degrees": [111.4, 112.4, 113.6], "iao_charge": -0.03, "iao_charge_in_the_clean_stack": 0.0}], "new_bonds_angstrom": {"Si82–N241": 1.83, "Si102–N241": 1.83, "Si107–N241": 1.83}, "largest_move_of_a_host_atom_angstrom": {"within 5 Å": 0.42, "beyond": 0.14}, "hirshfeld_spins": {"Si87": 0.48}, "hyperfine_couplings_MHz": [{"atom": "Si87", "isotope": "Si-29", "isotropic": -249.0, "principal_values": [-378.1, -184.6, -184.4]}, {"atom": "Si64", "isotope": "Si-29", "isotropic": -30.8, "principal_values": [-39.7, -26.9, -25.8]}, {"atom": "N241", "isotope": "N-14", "isotropic": 26.0, "principal_values": [23.4, 23.4, 31.1]}, {"atom": "Si94", "isotope": "Si-29", "isotropic": 9.3, "principal_values": [6.2, 10.0, 11.6]}], "included_correction_for_periodic_images_eV": 0.0, "near_atoms_angstrom": {"N241": [0.0, 0.0, 0.0], "Si82": [-0.38, 1.14, -1.37], "Si107": [1.6, 0.23, 0.87], "Si102": [-1.41, -0.79, 0.87], "Si87": [0.8, -2.4, -1.92], "Ge93": [-1.09, 3.18, -0.31], "Si112": [-2.28, 0.82, 2.37], "Si118": [1.33, 2.04, 2.37], "Si117": [-1.01, -2.7, 2.28], "Si95": [3.58, 0.78, -0.4], "Si114": [2.46, -1.56, 2.27], "Si92": [-3.33, -1.58, -0.39], "Ge72": [-2.18, 0.67, -2.97], "Ge78": [1.33, 1.85, -3.01], "Si122": [-0.48, 1.46, 3.75], "Si103": [0.76, 3.89, 1.04], "Si110": [-2.98, 2.62, 1.04], "Si94": [1.42, -4.07, -0.43], "Si77": [-1.07, -2.94, -3.19], "Si74": [2.58, -1.72, -3.22]}}, "change of HSE06's formation energy in a cell of twice the area, eV": 0.01, "higher_forms_without_the_electronic_search": {"HSE06": [{"eV_higher": 0.38, "net_spin_moment_mu_B": 1, "new_bonds_angstrom": {"Si82–N241": 1.97, "Si87–N241": 2.05, "Si102–N241": 2.02, "Si107–N241": 2.01}}], "r²SCAN": [{"eV_higher": 0.05, "net_spin_moment_mu_B": 1, "new_bonds_angstrom": {"Si82–N241": 1.83, "Si87–N241": 1.84, "Si107–N241": 1.85}}, {"eV_higher": 0.29, "net_spin_moment_mu_B": 1, "new_bonds_angstrom": {"Si87–N241": 1.85, "Si102–N241": 1.84, "Si107–N241": 1.84}}, {"eV_higher": 0.36, "net_spin_moment_mu_B": 1, "new_bonds_angstrom": {"Si82–N241": 1.98, "Si87–N241": 2.06, "Si102–N241": 2.03, "Si107–N241": 2.03}}]}}, {"charge": "−1", "formation_energy_eV": {"HSE06": 2.16, "HISS": 2.6, "r²SCAN": 1.68}, "in_HSE06": {"net_spin_moment_mu_B": 0, "atoms": [{"atom": "N241", "bonds_angstrom": {"Si107": 1.81, "Si102": 1.811, "Si82": 1.818}, "bond_angles_degrees": [118.5, 118.7, 122.5], "iao_charge": -0.99}], "new_bonds_angstrom": {"Si82–N241": 1.82, "Si102–N241": 1.81, "Si107–N241": 1.81}, "largest_move_of_a_host_atom_angstrom": {"within 5 Å": 0.45, "beyond": 0.16}, "localised_orbitals": [{"eV": 0.24, "spin": "both", "filling": 1.0, "share_on_the_near_atoms": 0.51, "largest_shares": {"Si87": 0.34, "N241": 0.07, "Si77": 0.05}}], "included_correction_for_periodic_images_eV": 0.03, "near_atoms_angstrom": {"N241": [-0.05, 0.14, 0.14], "Si82": [-0.37, 1.12, -1.36], "Si107": [1.59, 0.25, 0.9], "Si102": [-1.42, -0.76, 0.9], "Si87": [0.71, -2.14, -1.8], "Ge93": [-1.08, 3.17, -0.33], "Si112": [-2.3, 0.84, 2.39], "Si118": [1.33, 2.06, 2.38], "Si95": [3.56, 0.76, -0.4], "Si117": [-1.01, -2.7, 2.27], "Si114": [2.45, -1.56, 2.25], "Si92": [-3.31, -1.58, -0.39], "Ge72": [-2.17, 0.65, -2.97], "Ge78": [1.33, 1.83, -3.0], "Si122": [-0.49, 1.47, 3.75], "Si103": [0.76, 3.89, 1.03], "Si110": [-2.98, 2.62, 1.03]}}, "change of HSE06's formation energy in a cell of twice the area, eV": 0.01, "higher_forms_without_the_electronic_search": {"r²SCAN": [{"eV_higher": 0.08, "net_spin_moment_mu_B": 0, "new_bonds_angstrom": {"Si82–N241": 1.81, "Si87–N241": 1.82, "Si107–N241": 1.83}}, {"eV_higher": 0.37, "net_spin_moment_mu_B": 0, "new_bonds_angstrom": {"Si87–N241": 1.84, "Si102–N241": 1.82, "Si107–N241": 1.82}}, {"eV_higher": 0.5, "net_spin_moment_mu_B": 0, "new_bonds_angstrom": {"Si82–N241": 1.96, "Si87–N241": 2.12, "Si102–N241": 2.02, "Si107–N241": 2.01}}]}}], "agreement_of_the_functionals": {"formation_energies_of_one_sign": "3 of 3"}, "run_times": ["r²SCAN relaxation in our DFT code, 23 runs (240 atoms): 38 to 561 s each on 16 vCPUs (AMD EPYC, AMD EPYC 9755, Intel Xeon).", "search of the defect's forms with the learned potential PET-MAD, 2 runs (240 atoms): 107 to 245 s each on 16 vCPUs (AMD EPYC, Intel Xeon).", "r²SCAN single point with a search for lower states in our DFT code, 4 runs (240 atoms): 121 to 515 s each on 16 vCPUs (AMD EPYC, Intel Xeon).", "r²SCAN rough single points on the proposed forms in our DFT code, 4 runs (240 atoms): 48 to 263 s each on 16 vCPUs (AMD EPYC, Intel Xeon).", "relaxations with a learned potential, and not DFT, 6 runs (240 atoms): 5 to 11 s each on one shared H100.", "HSE06 relaxation in our DFT code, 2 runs (240 to 480 atoms): 15 to 34 s each on one H200.", "HSE06 single point with a search for lower states in our DFT code (240 atoms): 36 s on one H200.", "HSE06 relaxation in our DFT code, 3 runs (240 atoms): 267 to 342 s each on 16 vCPUs (AMD EPYC, Intel Xeon).", "HSE06 relaxation in our DFT code, 2 runs (240 atoms): 281 to 474 s each on 32 vCPUs (AMD EPYC).", "HSE06 single point with a search for lower states in our DFT code, 3 runs (240 atoms): 716 to 2,997 s each on 32 vCPUs (AMD EPYC, Intel Xeon).", "HISS single point with a search for lower states in our DFT code, 3 runs (240 atoms): 662 to 860 s each on 32 vCPUs (AMD EPYC, Intel Xeon).", "HISS single point with a search for lower states in our DFT code (240 atoms): 59 s on one H200.", "TASK single point with a search for lower states in our DFT code, 4 runs (240 atoms): 140 to 419 s each on 16 vCPUs (AMD EPYC, Intel Xeon).", "HSE06 single point with a search for lower states in our DFT code, 3 runs (240 atoms): 38 to 45 s each on one H100.", "HSE06 relaxation in our DFT code, 3 runs (480 atoms): 33 to 54 s each on one H100."]}